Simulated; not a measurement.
{"formula": "BeO", "space_group": "F-43m", "property": "spin–orbit splittings at the band edges", "method": {"name": "r²SCAN with spin–orbit coupling", "program": "dft", "known_error": "In our tests on 11 semiconductors with no atom heavier than tellurium, r²SCAN's split-off energies were typically 5% under the measured ones (in Carrier and Wei, arXiv:cond-mat/0403409), while its gaps are usually too narrow, and its spin splittings have had only one test against measurement (Sakano et al., arXiv:1205.3005)."}, "notes": ["The bands, and so the gap, were made self-consistent with spin–orbit coupling, with no atom moved.", "The remaining notes are on the crystal's structure and ground state.", "The gap in r²SCAN is typically 20 to 30% too narrow, by our tests."], "caution": "The crystal's structure or ground state is in some doubt; see the notes after the results.", "structure": {"cell": {"a": 3.796}, "sites": [["Be", "4a", 0, 0, 0], ["O", "4c", 0.25, 0.25, 0.25]], "relaxed_in": "r²SCAN", "starting_structure": "a calculated one from the Alexandria database"}, "values": {"r²SCAN_gap_without_the_coupling_eV": 7.79, "r²SCAN_gap_with_the_coupling_eV": 7.77, "valence_top_at": "Γ", "conduction_bottom_at": "X", "valence_split_off_energy_eV": 0.037, "valence_spin_splitting_meV": 0, "conduction_spin_splitting_meV": 0, "conduction_spin_splitting_coefficient_α_eV_Å": "under 0.05"}, "measured": ["Measured on BeO (wurtzite, P63mc): band gap 10.63 eV (77 K, direct).", "Measured on BeO (P63mc): band gap 10.6 eV.", "Measured on BeO (wurtzite, P63mc): band gap 10.6 eV."], "ground_state": {"method": "r²SCAN", "program": "dft", "energy_above_hull_meV_per_atom": 7, "magnetic_order": "none"}, "notes_on_the_results": {"notes": ["Without the coupling, the valence edge at Γ is a threefold level. With it, the edge there is fourfold, counting spins, and a twofold level lies 37 meV lower, which is the split-off energy.", "Without the coupling, the conduction edge isn't a threefold level that lies clear of the other bands, so it gets no split-off energy.", "Spins at the valence edge: the band's two branches lie within 1 meV of each other. At Γ the level is fourfold, or nearly, so no one linear coefficient describes it.", "Spins at the conduction edge: the band's two branches lie within 1 meV of each other. Near X they have no splitting that is linear in k, or one with a coefficient under 0.05 eV Å.", "The remaining notes are on the crystal's structure and ground state.", "The crystal lies 7 meV per atom above another structure of this formula, a measured one (COD 9008861) in space group P6_3mc."]}, "run_times": {"this_property": ["r²SCAN+SOC single point with band energies (2 atoms, 9×9×9 k-mesh, with a search for the band edges over many further k-points): 4 s on 4 vCPUs (AMD EPYC)."]}}